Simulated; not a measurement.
{"material": "amorphous SiO₂/largely crystalline HfO₂ with an oxide layer of 50% Cs and 50% Tl", "family": "dipole layers between amorphous silica and largely crystalline hafnia", "design": {"dopant": "Tl", "codopant": "Cs", "share": 50}, "added_cations_1e14_per_cm2": {"Cs": 3.63, "Tl": 3.63}, "method": "Learned potentials made this structure. NEP89 quenched the two films, and PET-MAD relaxed them, and then, with every mass set to 25 u, melted the middle of the stack at 5000 K, held it at 3200 K for 4.5 ps, cooled it to 1400 K in 9 ps and then to 100 K, and relaxed it. r²SCAN at 500 eV (PAW, Γ point, dipole correction) then relaxed it for up to 12 steps, towards 0.12 eV/Å. Atoms tagged 0 stayed where the potentials put them, and those tagged 2 moved as one body. The undoped stacks' and crystalline oxides' values were calculated beforehand in the DFT code, with the same PAW files. A threshold shift is the vacuum step of a blank, which is the same stack with a layer of HfO₂, less this stack's.", "check_against_measurements": "This method missed its check: for six elements, differences between mean shifts were 0.32 V off, where 0.25 was allowed and predicting no change gives 0.44. That supports a large change's direction, and not its size. The other quantities are unchecked. No measured shift was compared for Cs. No measured shift was compared for Tl.", "limits": "There is no silicon channel, gate metal or fixed charge, and the layer was put at the interface by hand. The potentials have no explicit long-range electrostatics. PET-MAD's energies favour large dipoles more than r²SCAN's do, so it probably exaggerates differences between layers. The slab's free faces can set its gap. The melt's height is fixed by an assumed volume for each oxide, which the added thickness mostly repeats.", "note": "This is one small glass. Its step scatters from glass to glass by 0.6 to 1.2 V, depending on the layer, so only the mean of many is a prediction. A state's shares are as the DFT code divides it among the atoms, and another division would give other shares.", "zero_of_the_shifts": "The blank only adds HfO₂ to HfO₂, which should shift nothing, yet its vacuum step lies 0.26 ± 0.05 V from that of the stack with no layer, for an unknown cause. So the zero of these shifts is unsure by about that much, and those from the blank were mostly more negative than the measured ones.", "threshold_shift_of_all_cells_V": {"mean": -1.722, "standard_error": 0.103, "cells": 122, "mean_from_the_stack_with_no_layer": -1.457}, "r2SCAN": {"vacuum_step_hafnia_less_silica_eV": -0.82, "slab_gap_eV": 3.338, "highest_filled_state_shares": {"O": 0.63, "Si": 0.02, "Hf": 0.02, "Cs": 0.0, "Tl": 0.32}, "lowest_empty_state_shares": {"O": 0.33, "Si": 0.0, "Hf": 0.22, "Cs": 0.04, "Tl": 0.41}, "threshold_shift_V": -0.149, "largest_force_left_eV_per_angstrom": 0.112, "dopants": {"Cs": {"effective_coordination_number": 5.48, "oxygen_bond_angstrom": 3.174, "share_of_its_oxygens_on_Si": 0.63, "share_of_its_oxygens_on_Hf": 0.37}, "Tl": {"effective_coordination_number": 3.4, "oxygen_bond_angstrom": 2.572, "share_of_its_oxygens_on_Si": 0.4, "share_of_its_oxygens_on_Hf": 0.6}}, "Si_O_Si_bridges": 47, "oxygens_on_one_Si": 3, "O_O_bonds": 0}, "structure_from_the_learned_potentials": {"cell_angstrom": [10.5, 10.5, 30.0], "elements": "O O O Si O O Si O O Si Si Si O O Si Si O Si O Si O Si Si Si O O Si O Si O O O Si Si O O Si O O Si O O Si O O O O O O O O O O Si O Si Si O O Si O O O O O O O O Si O O O O Hf Hf O O O O O O O O Hf Hf O O Hf O O O Hf O O O O Hf Hf O O O O Hf O Hf O O O Hf O Hf Hf O O O O O Hf Hf Hf O O O Hf Hf O O Hf O Hf O O O Hf O Hf O O O O Hf O Hf O O O Cs O Cs Cs Tl Cs Tl Tl Tl O", "tags": "011011110011110001000010000011011101011110111101000011001110011110001010212112212221211212111111112222111222212212111221122122111222221121122211111111111111", "positions_angstrom": [[9.99, 1.163, 5.406], [6.374, 1.055, 11.028], [3.993, 7.804, 13.33], [6.334, 0.602, 7.195], [10.102, 8.246, 9.378], [7.23, 6.313, 9.987], [8.38, 3.917, 11.905], [0.505, 9.353, 11.491], [8.33, 4.993, 7.898], [7.31, 4.896, 9.162], [10.342, 1.707, 9.282], [4.103, 8.619, 9.77], [8.344, 9.794, 10.755], [0.531, 2.733, 10.325], [10.016, 8.405, 7.786], [2.273, 7.023, 7.016], [2.165, 5.665, 6.118], [7.568, 6.661, 11.55], [5.89, 4.426, 8.482], [10.462, 2.546, 6.195], [2.137, 4.033, 8.187], [7.879, 7.685, 5.972], [3.728, 3.927, 11.67], [8.198, 4.75, 6.281], [9.816, 9.944, 7.285], [5.176, 10.099, 6.643], [4.969, 8.501, 6.865], [7.59, 0.715, 6.177], [4.312, 9.328, 14.048], [2.933, 9.705, 14.777], [8.616, 7.689, 7.41], [4.38, 2.44, 11.721], [0.817, 4.006, 11.243], [9.601, 8.774, 10.809], [2.608, 6.528, 8.541], [7.905, 3.902, 10.317], [9.007, 10.452, 5.96], [4.778, 10.489, 12.913], [3.659, 4.503, 10.154], [7.526, 0.523, 10.015], [2.739, 0.512, 11.351], [3.49, 7.952, 6.421], [4.701, 6.878, 12.207], [8.956, 7.542, 11.684], [8.785, 1.515, 9.673], [5.535, 9.2, 15.075], [8.546, 9.016, 5.209], [9.995, 4.307, 12.076], [6.987, 0.029, 8.56], [0.841, 7.789, 7.065], [8.214, 6.169, 5.438], [1.482, 3.083, 5.834], [4.125, 7.322, 10.761], [4.551, 0.718, 11.45], [6.249, 7.796, 6.127], [5.566, 3.624, 7.083], [2.438, 5.138, 9.313], [6.269, 7.339, 12.223], [0.743, 0.384, 9.475], [2.477, 4.132, 6.602], [10.492, 2.224, 7.777], [8.027, 2.717, 12.836], [4.753, 9.97, 10.346], [2.512, 9.004, 9.617], [2.147, 3.803, 12.199], [5.664, 2.043, 7.396], [4.088, 3.887, 6.455], [4.992, 8.235, 8.454], [1.698, 10.095, 10.516], [6.736, 4.058, 6.034], [1.175, 5.3, 10.325], [9.41, 3.754, 5.851], [3.574, 0.43, 22.778], [9.02, 7.475, 20.777], [2.161, 5.687, 23.262], [0.135, 3.86, 18.793], [10.419, 3.764, 15.406], [8.782, 2.188, 24.742], [8.784, 9.184, 24.743], [10.21, 5.623, 20.748], [1.046, 0.437, 22.977], [6.297, 3.938, 22.978], [0.724, 9.188, 24.789], [3.838, 2.99, 17.608], [10.078, 0.436, 24.37], [5.433, 1.81, 17.46], [7.756, 5.766, 21.101], [2.162, 9.186, 23.263], [7.599, 2.223, 21.135], [8.783, 5.688, 24.745], [2.405, 9.16, 21.224], [8.904, 0.405, 20.61], [4.888, 2.051, 20.419], [7.758, 9.075, 21.061], [10.453, 0.325, 19.106], [10.33, 7.573, 19.132], [3.811, 7.522, 20.722], [3.829, 0.342, 20.729], [8.825, 7.431, 22.785], [3.532, 9.184, 24.736], [8.826, 0.432, 22.786], [0.724, 2.188, 24.79], [1.072, 3.965, 16.837], [4.917, 5.864, 20.631], [1.168, 2.04, 19.471], [6.298, 0.439, 22.977], [3.573, 3.934, 22.779], [1.045, 3.937, 22.974], [4.826, 7.437, 24.364], [10.106, 2.197, 20.78], [7.414, 9.188, 23.27], [2.16, 2.188, 23.262], [2.465, 7.526, 19.207], [5.972, 2.187, 24.791], [7.83, 3.787, 18.987], [1.929, 2.148, 17.484], [7.67, 0.638, 19.056], [4.825, 0.436, 24.363], [10.078, 3.936, 24.368], [3.913, 4.093, 20.643], [4.841, 9.179, 20.331], [1.047, 7.436, 22.976], [6.299, 7.438, 22.979], [6.547, 2.262, 19.198], [4.826, 3.936, 24.363], [5.972, 5.686, 24.791], [3.161, 4.107, 16.176], [1.158, 5.823, 19.357], [5.12, 4.013, 18.838], [7.412, 2.188, 23.269], [3.531, 2.185, 24.733], [3.532, 5.688, 24.734], [0.725, 5.686, 24.789], [10.078, 7.436, 24.368], [1.276, 5.888, 17.306], [9.023, 3.938, 20.594], [3.575, 7.432, 22.778], [2.398, 2.207, 21.116], [7.752, 5.336, 12.46], [8.823, 3.935, 22.786], [7.413, 5.688, 23.271], [5.972, 9.189, 24.79], [1.078, 9.186, 19.646], [10.24, 9.207, 21.092], [4.422, 5.244, 12.457], [2.62, 3.993, 19.11], [7.786, 9.356, 16.813], [2.417, 5.652, 21.095], [0.947, 6.82, 13.684], [1.083, 1.32, 13.949], [7.415, 0.462, 13.335], [7.595, 4.086, 15.416], [4.063, 9.854, 16.957], [3.562, 6.552, 16.56], [6.575, 5.98, 18.902], [2.476, 0.313, 19.29]]}, "structure_after_r2SCAN": {"cell_angstrom": [10.5, 10.5, 30.0], "elements": "O O O Si O O Si O O Si Si Si O O Si Si O Si O Si O Si Si Si O O Si O Si O O O Si Si O O Si O O Si O O Si O O O O O O O O O O Si O Si Si O O Si O O O O O O O O Si O O O O Hf Hf O O O O O O O O Hf Hf O O Hf O O O Hf O O O O Hf Hf O O O O Hf O Hf O O O Hf O Hf Hf O O O O O Hf Hf Hf O O O Hf Hf O O Hf O Hf O O O Hf O Hf O O O O Hf O Hf O O O Cs O Cs Cs Tl Cs Tl Tl Tl O", "tags": "011011110011110001000010000011011101011110111101000011001110011110001010212112212221211212111111112222111222212212111221122122111222221121122211111111111111", "positions_angstrom": [[9.99, 1.163, 5.406], [6.403, 1.072, 11.011], [4.076, 7.852, 13.36], [6.334, 0.602, 7.195], [10.119, 8.245, 9.374], [7.241, 6.31, 9.991], [8.388, 3.886, 11.894], [0.514, 9.387, 11.479], [8.33, 4.993, 7.898], [7.31, 4.896, 9.162], [10.39, 1.687, 9.278], [4.138, 8.631, 9.788], [8.343, 9.764, 10.742], [0.613, 2.692, 10.317], [10.016, 8.405, 7.786], [2.273, 7.023, 7.016], [2.165, 5.665, 6.118], [7.614, 6.65, 11.548], [5.89, 4.426, 8.482], [10.462, 2.546, 6.195], [2.137, 4.033, 8.187], [7.879, 7.685, 5.972], [3.763, 3.962, 11.662], [8.198, 4.75, 6.281], [9.816, 9.944, 7.285], [5.176, 10.099, 6.643], [4.969, 8.501, 6.865], [7.59, 0.715, 6.177], [4.325, 9.399, 14.054], [2.914, 9.792, 14.707], [8.616, 7.689, 7.41], [4.408, 2.472, 11.699], [0.842, 3.98, 11.228], [9.627, 8.775, 10.807], [2.608, 6.528, 8.541], [7.909, 3.887, 10.304], [9.007, 10.452, 5.96], [4.827, 10.533, 12.905], [3.668, 4.542, 10.151], [7.551, 0.515, 10.01], [2.77, 0.537, 11.341], [3.49, 7.952, 6.421], [4.762, 6.912, 12.232], [9.004, 7.526, 11.672], [8.84, 1.481, 9.69], [5.517, 9.355, 15.13], [8.546, 9.016, 5.209], [10.013, 4.217, 12.062], [6.987, 0.029, 8.56], [0.841, 7.789, 7.065], [8.214, 6.169, 5.438], [1.482, 3.083, 5.834], [4.198, 7.343, 10.782], [4.581, 0.746, 11.436], [6.249, 7.796, 6.127], [5.566, 3.624, 7.083], [2.433, 5.14, 9.31], [6.34, 7.346, 12.252], [0.809, 0.371, 9.43], [2.477, 4.132, 6.602], [10.492, 2.224, 7.777], [8.003, 2.7, 12.836], [4.784, 9.992, 10.338], [2.542, 8.986, 9.656], [2.179, 3.837, 12.189], [5.664, 2.043, 7.396], [4.088, 3.887, 6.455], [4.992, 8.235, 8.454], [1.73, 10.105, 10.52], [6.736, 4.058, 6.034], [1.157, 5.282, 10.307], [9.41, 3.754, 5.851], [3.441, 0.926, 22.754], [8.868, 7.964, 20.752], [2.029, 6.182, 23.238], [0.005, 4.352, 18.78], [10.348, 4.242, 15.344], [8.649, 2.684, 24.718], [8.651, 9.68, 24.719], [10.073, 6.118, 20.723], [0.914, 0.933, 22.953], [6.165, 4.434, 22.954], [0.592, 9.684, 24.765], [3.705, 3.469, 17.592], [9.945, 0.932, 24.346], [5.325, 2.32, 17.409], [7.617, 6.261, 21.072], [2.03, 9.682, 23.239], [7.454, 2.712, 21.1], [8.65, 6.184, 24.721], [2.268, 9.655, 21.197], [8.761, 0.898, 20.578], [4.738, 2.533, 20.384], [7.623, 9.576, 21.035], [10.305, 0.812, 19.085], [10.183, 8.066, 19.102], [3.674, 8.02, 20.695], [3.676, 0.833, 20.706], [8.693, 7.927, 22.761], [3.4, 9.68, 24.712], [8.693, 0.928, 22.762], [0.591, 2.683, 24.766], [0.956, 4.44, 16.809], [4.775, 6.368, 20.585], [1.027, 2.529, 19.453], [6.166, 0.935, 22.953], [3.44, 4.43, 22.755], [0.912, 4.432, 22.95], [4.693, 7.932, 24.34], [9.967, 2.688, 20.758], [7.281, 9.684, 23.246], [2.028, 2.684, 23.238], [2.331, 8.023, 19.169], [5.839, 2.683, 24.767], [7.705, 4.271, 18.958], [1.79, 2.622, 17.454], [7.537, 1.131, 19.012], [4.692, 0.932, 24.339], [9.945, 4.432, 24.344], [3.776, 4.596, 20.617], [4.695, 9.68, 20.301], [0.914, 7.932, 22.952], [6.166, 7.934, 22.955], [6.414, 2.754, 19.182], [4.693, 4.432, 24.339], [5.84, 6.182, 24.767], [3.033, 4.584, 16.161], [1.011, 6.317, 19.328], [4.992, 4.493, 18.827], [7.28, 2.684, 23.245], [3.398, 2.681, 24.709], [3.4, 6.184, 24.71], [0.593, 6.181, 24.765], [9.945, 7.932, 24.344], [1.132, 6.368, 17.281], [8.896, 4.433, 20.564], [3.442, 7.928, 22.754], [2.253, 2.69, 21.091], [7.803, 5.321, 12.445], [8.69, 4.431, 22.762], [7.28, 6.183, 23.247], [5.839, 9.685, 24.766], [0.933, 9.679, 19.624], [10.108, 9.694, 21.07], [4.469, 5.274, 12.451], [2.49, 4.466, 19.087], [7.762, 9.669, 16.955], [2.28, 6.153, 21.061], [0.93, 6.717, 13.679], [1.157, 1.54, 14.034], [7.432, 0.412, 13.32], [7.463, 4.159, 15.381], [4.019, 10.337, 16.914], [3.431, 7.078, 16.612], [6.462, 6.447, 18.848], [2.336, 0.797, 19.251]]}, "run_times": ["melt and quench of 2 cells with the learned potential PET-MAD, 64 runs (156 atoms): 1,880 to 4,487 s each on 4 vCPUs (AMD EPYC, Intel Xeon).", "r²SCAN relaxation, 124 runs (156 atoms): 123 to 1,184 s each on 16 vCPUs (AMD EPYC, Intel Xeon).", "HSE06 single point, 4 runs (156 atoms): 455 to 1,571 s each on 16 vCPUs (AMD EPYC, Intel Xeon)."]}